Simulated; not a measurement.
{"fragment": "AlH2(Me-amd)", "formula": "AlC4H11N2", "abbreviations": {"Me-amd": "N,N'-dimethylacetamidinate, C4H9N2"}, "face": "NiAl(110)", "about": "Part of a network of reactions for the thermal atomic layer deposition of NiAl on itself. The slab was cut from the crystal at rev-vdW-DF2's lattice (a = 2.881 Å), and is 6.2 Å thick, with its lowest 50% of atoms held and Al and Ni outermost. In rev-vdW-DF2 it had the lowest surface energy of 8 endings of 5 low-index faces that aren't polar, each in its smallest cell, at chemical potentials midway between those of the film's equilibria with its two neighbouring solids. In rev-vdW-DF2's tests of this slab with Cl, CO and an adatom, a finer k-mesh than the energies' moved an energy of adsorption by up to 0.02 eV (1.2%), a wider cell (where the site was the same) by 0.01 eV (1.1%), and more held layers by 0.04 eV (2.9%), where the percentages are of those energies' mean size.", "method": "Plane-wave PAW DFT. rev-vdW-DF2 made the structures and vibrations, from starts that learned potentials proposed, and r²SCAN+rVV10, optB88-vdW and RPBE are single points on those structures. optB88-vdW is close kin to rev-vdW-DF2, so their agreement shows little, and RPBE has no dispersion, so it binds large fragments too weakly. A star marks what is adsorbed. Each fragment is alone in its cell on a clean face, where a film that grows is crowded and rough. Energies are electronic, with no zero-point energy unless they say so. The slab is Al32Ni32, with its lowest 32 atoms held, in a cell of 0.94 nm² by 25 Å, with a dipole correction. Its k-mesh is 2×2 shifted for structures and 3×3 for energies, which are extrapolated from a Gaussian smearing of 0.2 eV. Each energy had a search for lower electronic states. rev-vdW-DF2's also tested for a magnet, and the other methods have spin only where it found one. Free molecules and solids were relaxed in rev-vdW-DF2 too, in cells and meshes of their own, and each method has one cutoff for them and the slab. Atoms count as bonded within 1.22 times the sum of their covalent radii plus 0.1 Å, and hollows of different stacking aren't told apart. Wavenumbers are with the slab held still, so by the reduced mass the stretch of a bond to one of its atoms is too low, by up to about half where that atom is much the lighter.", "search": "The learned potential PET-MAD relaxed 112 starts, which were made by docking it at random sites. It then tried 96 changes to the lowest. Another learned potential relaxed 144 more starts. DFT relaxed 3 of the proposed structures.", "known_errors": ["Against 9 binding energies of H, O and small molecules on Ru, Rh and Ir, derived from measurements, the mean absolute error was 0.33 eV (29% of the mean size) in rev-vdW-DF2, 0.49 (43%) in r²SCAN+rVV10, 0.33 (29%) in optB88-vdW and 0.29 (25%) in RPBE. In rev-vdW-DF2, all of them were too strong. RPBE's error is mostly that of NH₃ and two alkanes, which it binds too weakly or not at all. In rev-vdW-DF2, 7 differences between them of over 0.2 eV (0.61 on average) were 25% off, and 100% had the right sign. So rev-vdW-DF2 missed our pass mark (0.2 eV and 25%, with differences under 50% off and 85% right in sign). Trends between faces are barely tested. No measured case had a halogen, a precursor or a large ligand, or was on Mo or a compound.", "In all 26 whole reactions that were checked against tabulated enthalpies (of metal halides, carbonyls and RuO₄), all four methods put the way from the gaseous precursor to the film too far uphill, by a mean 1.6 to 1.9 eV a molecule (47% to 57% of the mean size). Their spread doesn't show this error, and how it's shared among the steps is unknown.", "A random 75 early fragments were searched again, about three times as hard and from another seed. In rev-vdW-DF2 that found a state over 0.1 eV lower (3% of a mean formation energy) in 6 of them, by at most 0.8 eV. The larger ones among them had had about 50 to 65 starts on PET-MAD, where later ones have 112."], "first_starts_that_became_something_else_on_PET-MAD": {"AlH(Me-amd)* + H*": 58, "Al(Me-amd)* + 2 H*": 5}, "adsorption_energy_eV": {"reaction": "AlH2(Me-amd)(g) → AlH2(Me-amd)*", "rev-vdW-DF2": -2.15, "r²SCAN+rVV10": -2.62, "optB88-vdW": -2.04, "RPBE": -1.33, "range": "1.29 eV, 63% of their mean size (0.58 eV without RPBE)", "signs": "agree"}, "formation_energy_eV": {"reaction": "Al(solid) + 4 CH4(g) + 2 NH3(g) → AlH2(Me-amd)* + 5.5 H2(g)", "rev-vdW-DF2": 1.95, "r²SCAN+rVV10": 2.14, "optB88-vdW": 1.79, "RPBE": 3.66, "range": "1.87 eV, 78% of their mean size (0.35 eV without RPBE)", "signs": "agree"}, "desorption": {"about": "Whole, by detailed balance with an ideal gas, assuming that every collision sticks with no barrier, on 15 sites a nm². It may react sooner. The adsorbate's atoms vibrate harmonically on a rigid slab, with imaginary modes and those under 50 cm⁻¹ raised to that, which understates the entropy of what is loosely bound.", "°C": [200, 300, 400], "rev-vdW-DF2_zero_point_change_on_adsorbing_eV": 0.01, "free_energy_of_adsorption_at_10_Pa_eV": {"rev-vdW-DF2": [-0.84, -0.57, -0.31], "r²SCAN+rVV10": [-1.3, -1.03, -0.77], "optB88-vdW": [-0.72, -0.46, -0.2], "RPBE": [-0.01, 0.26, 0.52]}, "log10_rate_constant_per_s": {"rev-vdW-DF2": [-5.0, -1.2, 1.5], "r²SCAN+rVV10": [-10.0, -5.3, -2.0], "optB88-vdW": [-3.8, -0.2, 2.3], "RPBE": [3.8, 6.1, 7.7], "range": [13.8, 11.4, 9.7], "range_without_RPBE": [6.2, 5.1, 4.3]}}, "in_rev-vdW-DF2": {"bonded": "Al to 2 Al and 2 Ni; H to 1 Ni (×2)", "bonds_to_the_slab_Å": {"Al1–Ni(s)": [2.38, 2.38], "Al1–Al(s)": [2.9, 2.92], "H17–Ni(s)": [1.54], "H18–Ni(s)": [1.54]}, "own_bonds_Å": {"Al1–N6": 1.93, "C2–N6": 1.44, "Al1–C7": 2.35, "N6–C7": 1.34, "C7–C8": 1.5, "Al1–N12": 1.93, "C7–N12": 1.34, "N12–C13": 1.45, "Al1–H17": 1.88, "Al1–H18": 1.88}, "bader_charge_e": 0.45, "bader_charges_e": {"Al1": 2.15, "C2": 0.37, "N6": -1.36, "C7": 0.98, "C8": 0.02, "N12": -1.36, "C13": 0.37}, "work_function_eV": {"clean": 4.89, "with_it": 3.14}, "d_band_centre_of_the_bonded_atoms_when_clean_eV": -1.53, "largest_move_of_a_slab_atom_Å": 0.21, "wavenumbers_cm-1": "25 40 43 60 77 88 106 118 127 151 191 251 256 258 278 281 331 496 560 579 592 798 813 818 939 1011 1066 1087 1106 1127 1141 1258 1348 1386 1405 1423 1424 1441 1442 1445 1447 1496 1517 1665 1671 2891 2896 2932 2942 2954 3003 3005 3007 3057", "poses_and_their_eV_above_it_on_the_structures_mesh": [["Al to 2 Al and 2 Ni; H to 1 Ni (×2)", 0.0], ["Al to 2 Al and 2 Ni; N to 1 Al (×2); H to 1 Ni", 0.17]], "structure_Å": "Al1 0.00 0.00 1.91; C2 -2.01 1.44 3.98; H3 -1.67 2.30 4.58; H4 -2.71 0.84 4.59; H5 -2.57 1.83 3.12; N6 -0.91 0.65 3.48; C7 -0.01 0.02 4.26; C8 -0.04 0.06 5.76; H9 -1.00 -0.34 6.12; H10 0.04 1.10 6.11; H11 0.77 -0.53 6.19; N12 0.89 -0.62 3.51; C13 2.00 -1.40 4.01; H14 1.66 -2.26 4.62; H15 2.70 -0.80 4.61; H16 2.56 -1.80 3.15; H17 -1.05 -1.51 1.53; H18 1.08 1.49 1.52; Al(s) -1.72 1.21 -0.09; Al(s) 1.73 -1.23 -0.08; Ni(s) 0.85 1.19 0.03; Ni(s) -0.84 -1.20 0.03"}, "run_times": ["a search for a fragment's poses with the learned potential PET-MAD (82 atoms): 978 s on 16 vCPUs (AMD EPYC).", "relaxations with a learned potential, and not DFT (82 atoms): 23 s on one shared H100.", "rev-vdW-DF2 relaxation of a slab, 4 runs (64 to 82 atoms): 23 to 237 s each on 16 vCPUs (AMD EPYC).", "rev-vdW-DF2 single point on a slab, with a search for lower electronic states, 3 runs (64 to 82 atoms): 12 to 291 s each on 16 vCPUs (AMD EPYC).", "r²SCAN+rVV10 single point on a slab, with a search for lower electronic states, 2 runs (64 to 82 atoms): 68 to 176 s each on 16 vCPUs (AMD EPYC).", "optB88-vdW single point on a slab, with a search for lower electronic states, 2 runs (64 to 82 atoms): 25 to 57 s each on 16 vCPUs (AMD EPYC).", "RPBE single point on a slab, with a search for lower electronic states, 2 runs (64 to 82 atoms): 17 to 36 s each on 16 vCPUs (AMD EPYC).", "rev-vdW-DF2 force constants of an adsorbate by finite differences in the DFT code, 3 runs (82 atoms): 508 to 965 s each on 16 vCPUs (AMD EPYC)."]}